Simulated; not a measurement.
{"formula": "Sc5Bi2As2", "space_group": "Cmce", "property": "relaxed structure and formation energy", "method": {"name": "r²SCAN", "program": "our DFT code", "known_error": "On compounds other than oxides and halides in our tests, it missed measured formation enthalpies by 0.06 eV per atom and volumes by 1.6% on average. Its competing phases and elements may have used any of our builds. Put on one zero, their energies agreed within 0.13 meV per atom in nine of ten, but about one magnetic run in fifty ended in another state."}, "notes": ["A learned potential took the relaxation's first steps, and DFT finished it. No distortion of lower symmetry was looked for, except any that an order of spins or orbitals brings, so the crystal may be unstable against one.", "The values with spin–orbit coupling rest on a further run, with no atom moved and the spins started along c. All the others leave it out. In our tests on six compounds, our DFT code and VASP differed by 0.01 eV per atom on average in the coupling's effect on the formation energy.", "The hull is built from a list of measured and predicted phases of these elements, in the same method. Most of those were relaxed by a learned potential and then loosely by DFT, which in a few left the potential's cell as it was.", "In our tests the cohesive energies of 22 transition metals missed by 0.4 eV per atom on average, and a compound carries its elements' errors in proportion.", "Without spin–orbit coupling, which lowers free atoms of Tl, Pb, Bi and Po, the cohesive energy is too high.", "The states at the Fermi level are averaged over about 0.1 eV.", "A label such as Sc1 counts that element's sites, in the structure's order.", "Our list of phases has no other structure of this formula, so none was compared."], "caution": "Some of these results are doubtful; see the notes after them.", "values": {"formation_energy_eV_per_atom": -1.068, "energy_above_hull_meV_per_atom": 59, "cohesive_energy_eV_per_atom": 4.45, "band_gap_eV": 0.0, "states_at_fermi_level_per_eV_per_atom": 0.6, "unenhanced_sommerfeld_coefficient_mJ_per_K2_per_mol_of_atoms": 1.41, "density_g_per_cm3": 6.42, "volume_Å3_per_atom": 22.79, "magnetic_order": "ferromagnetic", "kind_of_order_is_decided_in_this_method": true, "net_moment_μB_per_formula_unit": 2.67, "formation_energy_with_spin_orbit_eV_per_atom": -1.053, "band_gap_with_spin_orbit_eV": 0.0, "states_at_fermi_level_with_spin_orbit_per_eV_per_atom": 0.59, "dimensions_of_bonding": 3, "is_polar": false, "nearest_neighbours_Å": {"Sc–As": 2.74, "Sc–Bi": 2.93}, "neighbours": {"Sc1": "4 As (2 at 2.87 and 2 at 2.91 Å), 2 Bi at 2.93 Å and 8 Sc (4 at 3.33 and 4 at 3.37 Å)", "Sc2": "3 As (1 at 2.74 and 2 at 2.86 Å), 3 Bi (1 at 3.00, 1 at 3.09 and 1 at 3.13 Å) and 4 Sc at 3.27 to 3.45 Å", "Bi": "7 Sc at 2.93 to 3.13 Å", "As": "8 Sc at 2.74 to 2.91 Å"}, "lowest_mixture_of_other_formulas": [{"formula": "Sc5Bi2As", "space_group": "Pnma", "share_of_atoms": 0.444, "formation_energy_eV_per_atom": -0.915, "structure_is_by_analogy": true}, {"formula": "ScAs", "space_group": "Fm-3m", "share_of_atoms": 0.333, "formation_energy_eV_per_atom": -1.593, "structure_is_from": "the Materials Project"}, {"formula": "ScBi", "space_group": "P6_3/mmc", "share_of_atoms": 0.222, "formation_energy_eV_per_atom": -0.85, "structure_is_from": "our own calculations"}], "energy_above_that_mixture_meV_per_atom": 59}, "structure": {"cell": {"a": 14.328, "b": 7.566, "c": 7.567}, "sites": [["Sc", "4a", 0, 0, 0], ["Sc", "16g", 0.1204, 0.1506, 0.3448], ["Bi", "8d", 0.2043, 0, 0], ["As", "8f", 0, 0.1502, 0.6464]], "relaxed_in": "r²SCAN", "before_relaxation": {"source": "a calculated one from the Alexandria database", "space_group": "Cmce", "cell": {"a": 14.364, "b": 7.558, "c": 7.586}, "sites": [["Sc", "4a", 0, 0, 0], ["Sc", "16g", 0.1193, 0.1532, 0.3442], ["Bi", "8d", 0.2056, 0, 0], ["As", "8f", 0, 0.1488, 0.6465]]}}, "notes_on_the_results": {"notes": ["Through its 4 As, Sc1 shares edges with 8 Sc, and corners with 12 Sc (Sc–As–Sc 136 to 138°). Through its 3 As, Sc2 shares a face with 1 Sc, edges with 4 Sc, and corners with 10 Sc (Sc–As–Sc 93 to 145°). That count leaves out Bi.", "The formation energy is relative to hcp Sc (ferromagnetic in r²SCAN, unlike the real metal; the moments lower that metal by about 40 meV per Sc atom), rhombohedral Bi and black As (not its usual form).", "DFT often gives a metal weak moments that the real one lacks, so this one's may not be real."]}, "run_times": {"relaxation_and_ground_state": ["The learned potential PET-MAD, first guess at the structure, which DFT may not use (18 atoms): 10 s on 4 vCPUs (AMD EPYC).", "Our DFT code, r²SCAN single point, 2 runs (18 atoms): 23 s (90 k-points, light settings) and 35 s (3×3×3 k-mesh, spin-polarised) on 4 vCPUs (Intel Xeon).", "Our DFT code, r²SCAN single point, 12 runs: from 12 s (18 atoms, 96 k-points, spin-polarised, light settings) to 51 s (18 atoms, 240 k-points, spin-polarised) on 16 vCPUs, summing to 6.0 min.", "Our DFT code, r²SCAN relaxation, 2 runs (18 atoms, 90 k-points, 5 steps): 14 s and 23 s (spin-polarised) on 16 vCPUs (AMD EPYC).", "Our DFT code, r²SCAN single point, 5 runs (18 atoms, 90 k-points, spin-polarised, light settings): 62 s to 3.0 min each on 16 vCPUs (AMD EPYC), summing to 8.6 min.", "Our DFT code, r²SCAN single point with band energies, 3 runs (18 atoms, 240 k-points, spin-polarised): from 29 s (bands at 17 k-points) to 88 s (bands at 122 k-points) on 16 vCPUs, summing to 2.7 min.", "Our DFT code, r²SCAN single point with density of states (18 atoms, 48 k-points, 384-point k-mesh for the density of states, spin-polarised): 42 s on 16 vCPUs (Intel Xeon).", "Our DFT code, r²SCAN+SOC single point with density of states (18 atoms, 48 k-points, 384-point k-mesh for the density of states): 1.8 min on 16 vCPUs (AMD EPYC).", "Together these used 5.5 vCPU-hours."]}}